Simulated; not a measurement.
{"formula": "Rb2Te", "space_group": "P6_3/mmc", "property": "dielectric response", "method": {"name": "r²SCAN perturbation theory for the field, and r²SCAN+rVV10 finite displacements for the vibrations, at 0 K", "program": "dft", "known_error": "In our tests against measurements, in r²SCAN, electronic permittivities of main-group and closed-shell compounds were typically 4% too high (65 crystals), and static ones under 20 were 4% off (85, mostly measured at room temperature)."}, "notes": ["The indices and the reflectance, at normal incidence, hold well below the gap and above the vibrations, and the polarisability is by Clausius and Mossotti's relation. A single permittivity is a mean over directions, and the single index and the reflectance follow from the mean electronic permittivity. The principal indices are listed lowest first, and the birefringence is their spread.", "Tensors have x along a and y in the plane of a and b, and a Born tensor is that of the atom at its site's listed position, with a row for each direction of the field. An element's sites are numbered in the structure's order.", "The listed frequencies are harmonic, at Γ and transverse, with each degenerate set given once. Stability away from Γ wasn't calculated.", "The values leave out spin–orbit coupling.", "The remaining notes are on the crystal's structure and ground state.", "A real form can lie above another if it is made at high pressure or temperature. DFT can also misrank two forms, as r²SCAN puts rutile above anatase, and hcp Co above bcc.", "The gap in r²SCAN+rVV10 is typically 20 to 30% too narrow, by our tests.", "With spin–orbit coupling a gap in r²SCAN+rVV10 is usually too narrow, so it needn't be nearer the real one than the gap without."], "caution": "The crystal's structure or ground state is in some doubt; see the notes after the results.", "values": {"static_permittivity": 10.3, "electronic_permittivity": 3.97, "ionic_permittivity": 6.3, "refractive_index": 1.99, "principal_refractive_indices": [1.973, 2.004, 2.004], "birefringence": 0.031, "reflectance_below_the_gap": 0.11, "electronic_polarisability_Å3_per_formula_unit": 14.7, "static_permittivity_tensor": [[9.04, 0, 0], [0, 9.04, 0], [0, 0, 12.7]], "electronic_permittivity_tensor": [[4.01, 0, 0], [0, 4.01, 0], [0, 0, 3.89]], "born_charges_e": [{"site": "Rb1", "mean": 1.19, "tensor": [[1.29, 0, 0], [0, 1.29, 0], [0, 0, 0.99]]}, {"site": "Rb2", "mean": 0.97, "tensor": [[0.9, 0, 0], [0, 0.9, 0], [0, 0, 1.11]]}, {"site": "Te", "mean": -2.16, "tensor": [[-2.19, 0, 0], [0, -2.19, 0], [0, 0, -2.09]]}], "infrared_active_frequencies_cm-1": [49, 52, 59, 112], "permittivity_that_each_adds": [0.31, 2.63, 2.69, 0.65], "other_optical_frequencies_cm-1": [42, 50, 52, 67, 83, 112], "highest_polar_longitudinal_frequency_cm-1": 130}, "structure": {"cell": {"a": 6.056, "c": 7.795}, "sites": [["Rb", "2a", 0, 0, 0], ["Rb", "2c", "1/3", "2/3", 0.25], ["Te", "2d", "1/3", "2/3", 0.75]], "relaxed_in": "r²SCAN+rVV10", "starting_structure": "a calculated one from the Materials Project"}, "ground_state": {"method": "r²SCAN+rVV10", "program": "dft", "energy_above_hull_meV_per_atom": 10, "magnetic_order": "none"}, "notes_on_the_results": {"notes": ["Of the 6.30 that the ions add to the mean permittivity, 2.69 comes from the vibration at 59 cm⁻¹ (kinetic energy 76% Rb and 24% Te), 2.63 from that at 52 cm⁻¹ (53% Te and 47% Rb) and 0.65 from that at 112 cm⁻¹ (67% Rb and 33% Te). The lowest vibration that adds 0.1 or more is at 49 cm⁻¹ (96% Rb), and adds 0.31. The polar vibrations' mean frequency, weighted by what each adds and taken over inverse squares, is 57 cm⁻¹.", "The lowest optical vibration's kinetic energy is 100% Rb, and the highest one's 67% Rb and 33% Te.", "The structure's symmetry forbids piezoelectricity.", "The remaining notes are on the crystal's structure and ground state.", "The crystal lies 10 meV per atom above another structure of this formula, one from the Materials Project in space group Pnma."]}, "run_times": {"this_property": ["r²SCAN+rVV10 finite-difference Γ-point phonons with their ground state (6 atoms, 100 k-points): 29 s on 16 vCPUs (Intel Xeon).", "r²SCAN DFPT permittivity and Born charges with their ground state (6 atoms, 100 k-points, further k-points of its own for the field's response): 95 s on 4 vCPUs (Intel Xeon).", "Together these used 14 vCPU-minutes."]}}